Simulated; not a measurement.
{"formula": "ThOsH6", "space_group": "R-3m", "property": "Bader charges", "method": {"name": "r²SCAN, with Bader's analysis of the density", "program": "our DFT code", "known_error": "In our tests on over 100 crystals, our DFT code's and VASP's mean charges of an element differed by 0.01 e in the median, and by about 0.3 e at most, in perchlorates, where our DFT code's match a calculation with all the electrons."}, "notes": ["A Bader charge is not an oxidation state: in a salt it's usually smaller, and in an alloy it also counts how the atoms share the space.", "Our own script averages the atoms' charges, and gives any maximum of the density on a bond between two like atoms of a non-metal or metalloid to those atoms.", "The values leave out spin–orbit coupling.", "The remaining notes are on the crystal's structure and ground state.", "The gap in r²SCAN is typically 20 to 30% too narrow, by our tests."], "structure": {"cell": {"a": 4.546, "c": 11.63}, "sites": [["Th", "3a", 0, 0, 0], ["Os", "3b", 0, 0, 0.5], ["H", "18h", 0.1533, 0.8467, 0.2447]], "relaxed_in": "r²SCAN", "starting_structure": "a calculated one from the Alexandria database"}, "values": {"mean_charges_e": {"Th": 2.39, "Os": 0.07, "H": -0.41}, "mean_basin_volumes_Å3": {"Th": 19.6, "Os": 17.6, "H": 5.4}}, "ground_state": {"method": "r²SCAN", "program": "our DFT code", "energy_above_hull_meV_per_atom": 0, "magnetic_order": "none"}, "run_times": {"this_property": ["Our DFT code, r²SCAN single point with Bader charges (8 atoms, 8×8×8 k-mesh): 7 s on 4 vCPUs (Intel Xeon)."]}}